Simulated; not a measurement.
{"material": "amorphous Al₀.₆Zr₀.₄O₁.₇ on InAlAs₂", "family": "amorphous insulators on silicon, germanium and other cubic channels", "design": {"channel": "InAlAs2", "host": "Al", "guest": "Zr", "share": 0.4, "nitrogen": 0}, "what": "one periodic stack of amorphous Al₀.₆Zr₀.₄O₁.₇ and InAlAs₂(001), with two interfaces", "formula": "Al58In24Zr23As40O109", "method": "A stack is periodic, with two abrupt interfaces on InAlAs₂(001), and has no native oxide, interlayer, hydrogen or fixed charge. Both of the channel's faces end in Al and In. The insulator has just enough extra anions to take the electrons of the faces' cut bonds. The channel is an unstrained, ordered cell of eight atoms, and not a random alloy. The insulator was melted and quenched between the faces by the learned potential PET-MAD, with every mass set to 25 u, under restraints that keep the channel whole, its back bonds free of anions, the anions apart and the film unpolarised. Then r²SCAN relaxed it for up to about eight steps at one k-point, with the channel's inner planes held, and lined up the two sides by the potentials at their atoms. The insulator's edges are medians over 6 cells of the glass alone, which PET-MAD quenched and r²SCAN relaxed. They are from PBE0 with 1/ε∞ of exact exchange, in one snapshot of PET-MAD's zero-point and 300 K vibrations. The channel's edges are HSE06's at r²SCAN's lattice, with the valence edge raised as spin–orbit coupling raises r²SCAN's. The code is our DFT code, but for the channel's lattice and spin–orbit shift and the glass's ε∞, which are VASP's.", "check_against_measurements": {"summary": "This method failed its check, against internal photoemission from one group on 12 channels and photoemission from seven groups on silicon. Between channels, a change in the insulator's conduction edge over the channel's valence edge was 0.68 eV off (root mean square), where 0.5 was allowed and predicting no change gives 0.70. A change of insulator was 0.69 eV off for electrons, against 0.64, and 0.87 for holes, against 0.92. Without silica, both were about twice as far off as predicting no change. Against internal photoemission, the conduction edges of insulators other than silica lay 0.5 eV too low on silicon, on average, and 0.5 eV too high on germanium. Barriers for holes were 0.7 eV too high on average, and Al₂O₃'s and HfO₂'s on silicon 0.9 to 2.3 eV too high. Nine of the alloy channels weren't compared, SiGe among them. The channel's gap, which the barrier for electrons subtracts, is unchecked, as are the density, the permittivity and the bonds.", "properties": {}}, "caveats": ["The potential feels no long-range field, and it sets where the ions near the interface end up, and so the interface's dipole. Melting eight pairs again in r²SCAN moved their mean barriers by up to 0.7 eV, and the standard errors leave that out.", "A stack has a gap if r²SCAN gives it over 0.3 eV at its one k-point. The others are averaged in, and the mean is unsound if they are the majority.", "By our own rule, a cell is partly crystallised if its cations' strongest Bragg peak is over half a perfect crystal's. Glassy ones have 0.15 to 0.4 of it, and some lie between.", "The hybrid's gaps of these glasses can miss those of real films by about 2 eV either way. Silica's is 9.9 eV against a measured 8.9 (Afanas'ev and Stesmans, 2000)."], "against_photoemission": "This very pair wasn't compared. In the check's Al₂O₃ on InAlAs₂, the insulator's conduction edge over the channel's valence edge is 0.50 eV below one group's measured value, and the barrier for holes is 1.56 eV above what follows from that group's gap of the insulator. This design may miss by another amount.", "this_stack": {"electron_barrier_ev": 1.966, "hole_barrier_ev": 3.31, "r2scan_gap_at_one_k_point_ev": 1.645}, "mean_of_all_stacks": {"electron_barrier_ev": 1.869, "hole_barrier_ev": 3.407, "percent_with_a_gap": 100.0}, "partly_crystallised": false, "strongest_bragg_peak_of_the_cations": 0.205, "mean_atom_of_the_channel_faces": {"bonds_to_insulator_anions": 2.125, "bonds_to_insulator_cations": 0.312, "bonds_along_the_face": 0.0, "share_with_under_four_bonds": 0.062}, "largest_force_left_ev_angstrom": 0.081, "quench_ps": 13.8, "structure_from_learned_potential": {"lattice_angstrom": [[11.771, 0.0, 0.0], [0.0, 11.771, 0.0], [0.0, 0.0, 32.986]], "sites_fractional": [["Al", 0.0344, 0.0411, 0.4631], ["In", 0.264, 0.2494, 0.438], ["Al", 0.0082, 0.4992, 0.4445], ["In", 0.2162, 0.7235, 0.4286], ["Al", 0.5109, 0.0144, 0.4528], ["In", 0.7904, 0.288, 0.4429], ["Al", 0.4813, 0.4942, 0.4334], ["In", 0.7474, 0.7205, 0.4445], ["As", 0.114, 0.3708, 0.3994], ["As", 0.3975, 0.1167, 0.3991], ["As", 0.0989, 0.8918, 0.4046], ["As", 0.3864, 0.6327, 0.3914], ["As", 0.6254, 0.3782, 0.3991], ["As", 0.9002, 0.1254, 0.408], ["As", 0.6208, 0.8736, 0.4071], ["As", 0.9009, 0.6302, 0.3991], ["Al", 0.0001, 0.2477, 0.357], ["In", 0.2497, 0.9993, 0.3579], ["Al", 0.0036, 0.7608, 0.3558], ["In", 0.2465, 0.4944, 0.3546], ["Al", 0.5048, 0.2509, 0.3568], ["In", 0.7558, 0.0022, 0.3611], ["Al", 0.5091, 0.7605, 0.3554], ["In", 0.7566, 0.5068, 0.3556], ["As", 0.1142, 0.125, 0.3122], ["As", 0.3858, 0.375, 0.3122], ["As", 0.1142, 0.625, 0.3122], ["As", 0.3858, 0.875, 0.3122], ["As", 0.6142, 0.125, 0.3122], ["As", 0.8858, 0.375, 0.3122], ["As", 0.6142, 0.625, 0.3122], ["As", 0.8858, 0.875, 0.3122], ["Al", 0.0, 0.0, 0.2676], ["In", 0.25, 0.25, 0.2676], ["Al", 0.0, 0.5, 0.2676], ["In", 0.25, 0.75, 0.2676], ["Al", 0.5, 0.0, 0.2676], ["In", 0.75, 0.25, 0.2676], ["Al", 0.5, 0.5, 0.2676], ["In", 0.75, 0.75, 0.2676], ["As", 0.1142, 0.375, 0.223], ["As", 0.3858, 0.125, 0.223], ["As", 0.1142, 0.875, 0.223], ["As", 0.3858, 0.625, 0.223], ["As", 0.6142, 0.375, 0.223], ["As", 0.8858, 0.125, 0.223], ["As", 0.6142, 0.875, 0.223], ["As", 0.8858, 0.625, 0.223], ["Al", 0.0, 0.25, 0.1784], ["In", 0.25, 0.0, 0.1784], ["Al", 0.0, 0.75, 0.1784], ["In", 0.25, 0.5, 0.1784], ["Al", 0.5, 0.25, 0.1784], ["In", 0.75, 0.0, 0.1784], ["Al", 0.5, 0.75, 0.1784], ["In", 0.75, 0.5, 0.1784], ["As", 0.1142, 0.125, 0.1338], ["As", 0.3858, 0.375, 0.1338], ["As", 0.1142, 0.625, 0.1338], ["As", 0.3858, 0.875, 0.1338], ["As", 0.6142, 0.125, 0.1338], ["As", 0.8858, 0.375, 0.1338], ["As", 0.6142, 0.625, 0.1338], ["As", 0.8858, 0.875, 0.1338], ["Al", 0.9949, 0.0032, 0.0891], ["In", 0.2473, 0.2524, 0.0903], ["Al", 0.0002, 0.5061, 0.0884], ["In", 0.2471, 0.7545, 0.0853], ["Al", 0.4913, 0.005, 0.09], ["In", 0.7452, 0.2568, 0.0877], ["Al", 0.5069, 0.4961, 0.0887], ["In", 0.7492, 0.7523, 0.0872], ["As", 0.1129, 0.3755, 0.0442], ["As", 0.3823, 0.1337, 0.0453], ["As", 0.1176, 0.9004, 0.0431], ["As", 0.3919, 0.6176, 0.0424], ["As", 0.6035, 0.3697, 0.0409], ["As", 0.8795, 0.1246, 0.0429], ["As", 0.5975, 0.8765, 0.0451], ["As", 0.8984, 0.6396, 0.0422], ["Al", 0.9929, 0.2547, 0.9986], ["In", 0.2329, 0.0487, 0.9921], ["Al", 0.9977, 0.7924, 0.9963], ["In", 0.2833, 0.4591, 0.0024], ["Al", 0.461, 0.2187, 0.9811], ["In", 0.7014, 0.0357, 0.0058], ["Al", 0.4751, 0.7645, 0.997], ["In", 0.7617, 0.4923, 0.0093], ["O", 0.4699, 0.3534, 0.761], ["O", 0.5984, 0.1573, 0.9707], ["O", 0.9807, 0.031, 0.6661], ["O", 0.8902, 0.8435, 0.5661], ["O", 0.8133, 0.3268, 0.786], ["O", 0.434, 0.128, 0.713], ["Al", 0.7477, 0.8147, 0.7355], ["Zr", 0.643, 0.1296, 0.9101], ["Al", 0.9314, 0.228, 0.785], ["Al", 0.9248, 0.8339, 0.8437], ["O", 0.4576, 0.1712, 0.619], ["O", 0.7437, 0.4746, 0.7426], ["O", 0.2624, 0.1206, 0.5535], ["Al", 0.9614, 0.9699, 0.5595], ["Al", 0.361, 0.6527, 0.8767], ["O", 0.1583, 0.5769, 0.6646], ["Al", 0.5928, 0.869, 0.922], ["O", 0.6692, 0.8706, 0.6942], ["O", 0.2362, 0.4576, 0.7676], ["Al", 0.6877, 0.6057, 0.7273], ["Al", 0.2284, 0.988, 0.5753], ["Zr", 0.0882, 0.6495, 0.6173], ["Zr", 0.5646, 0.0013, 0.7192], ["O", 0.6184, 0.3808, 0.8271], ["Zr", 0.28, 0.8318, 0.7318], ["O", 0.1099, 0.5863, 0.468], ["O", 0.0409, 0.7907, 0.8126], ["Al", 0.9333, 0.0656, 0.8667], ["O", 0.8875, 0.8479, 0.752], ["O", 0.9162, 0.198, 0.8375], ["O", 0.7281, 0.1613, 0.6454], ["O", 0.5312, 0.0005, 0.6588], ["O", 0.1963, 0.9461, 0.9392], ["Al", 0.5306, 0.4923, 0.8481], ["O", 0.3122, 0.0577, 0.8712], ["Al", 0.8539, 0.6864, 0.6541], ["Zr", 0.8767, 0.4184, 0.9281], ["O", 0.974, 0.5402, 0.9515], ["O", 0.1167, 0.3748, 0.6951], ["O", 0.5763, 0.5808, 0.6942], ["O", 0.1847, 0.6982, 0.7688], ["O", 0.0075, 0.331, 0.9073], ["Al", 0.1108, 0.2284, 0.9143], ["O", 0.3352, 0.961, 0.6127], ["Zr", 0.7939, 0.4585, 0.5212], ["O", 0.7365, 0.7366, 0.625], ["Zr", 0.6146, 0.0877, 0.6117], ["O", 0.2227, 0.868, 0.8613], ["O", 0.1425, 0.1385, 0.4716], ["O", 0.7079, 0.9736, 0.7631], ["O", 0.2696, 0.6483, 0.8344], ["O", 0.4317, 0.9199, 0.4796], ["Al", 0.0385, 0.5019, 0.682], ["Al", 0.1842, 0.9879, 0.8888], ["Zr", 0.3528, 0.7773, 0.598], ["O", 0.5896, 0.1265, 0.4704], ["O", 0.2483, 0.1982, 0.6493], ["O", 0.5892, 0.9015, 0.8231], ["O", 0.2581, 0.273, 0.9004], ["O", 0.8203, 0.7234, 0.8386], ["Al", 0.6209, 0.0533, 0.8054], ["Al", 0.8627, 0.9879, 0.7716], ["O", 0.3743, 0.3965, 0.4433], ["O", 0.2954, 0.5032, 0.5236], ["O", 0.6142, 0.1721, 0.7625], ["O", 0.2771, 0.7245, 0.4865], ["O", 0.1975, 0.7817, 0.6273], ["O", 0.928, 0.5731, 0.7949], ["O", 0.013, 0.3442, 0.7673], ["O", 0.6777, 0.7652, 0.5355], ["O", 0.8783, 0.3422, 0.983], ["Zr", 0.4105, 0.9302, 0.8438], ["Zr", 0.085, 0.9052, 0.6588], ["O", 0.3024, 0.8662, 0.7917], ["O", 0.3349, 0.3685, 0.5899], ["Al", 0.752, 0.8178, 0.5771], ["O", 0.0979, 0.8128, 0.7143], ["O", 0.0973, 0.1876, 0.9668], ["O", 0.6807, 0.1398, 0.8441], ["O", 0.0672, 0.2751, 0.5432], ["Zr", 0.5861, 0.6291, 0.5277], ["O", 0.736, 0.545, 0.9463], ["O", 0.2415, 0.958, 0.6886], ["Zr", 0.2384, 0.3639, 0.649], ["O", 0.4625, 0.066, 0.8035], ["O", 0.3563, 0.836, 0.9817], ["Al", 0.242, 0.8063, 0.9511], ["Al", 0.3338, 0.3982, 0.9182], ["O", 0.7988, 0.689, 0.7046], ["Al", 0.1534, 0.3476, 0.7477], ["O", 0.3681, 0.4385, 0.6747], ["Zr", 0.3541, 0.0713, 0.6601], ["O", 0.0218, 0.6243, 0.8738], ["O", 0.9483, 0.8981, 0.8905], ["O", 0.9764, 0.7726, 0.6439], ["O", 0.5739, 0.1492, 0.5557], ["Al", 0.6038, 0.2213, 0.5102], ["O", 0.8319, 0.0743, 0.9064], ["O", 0.7233, 0.5928, 0.4854], ["O", 0.4917, 0.3203, 0.5212], ["O", 0.688, 0.7826, 0.8944], ["O", 0.839, 0.4616, 0.8644], ["O", 0.8756, 0.0786, 0.5814], ["O", 0.3562, 0.6725, 0.7215], ["O", 0.3493, 0.5993, 0.6102], ["O", 0.8896, 0.9722, 0.8238], ["Al", 0.6197, 0.8313, 0.6447], ["Zr", 0.7725, 0.2994, 0.8503], ["O", 0.9221, 0.4614, 0.557], ["O", 0.8946, 0.87, 0.9726], ["O", 0.3623, 0.1269, 0.9545], ["O", 0.2745, 0.6948, 0.9168], ["Zr", 0.4016, 0.2293, 0.5655], ["O", 0.4434, 0.8986, 0.7284], ["O", 0.4022, 0.3557, 0.9646], ["O", 0.4079, 0.4964, 0.8828], ["O", 0.4851, 0.5757, 0.8065], ["Al", 0.386, 0.4074, 0.4973], ["O", 0.671, 0.714, 0.767], ["Al", 0.1716, 0.2035, 0.5199], ["O", 0.8954, 0.4264, 0.4665], ["Zr", 0.6338, 0.7386, 0.8328], ["O", 0.5208, 0.9772, 0.8957], ["Al", 0.8477, 0.9356, 0.9293], ["O", 0.5587, 0.739, 0.9518], ["O", 0.0889, 0.9728, 0.5923], ["O", 0.6187, 0.5908, 0.8728], ["O", 0.4842, 0.761, 0.6398], ["O", 0.1384, 0.4496, 0.6014], ["O", 0.2239, 0.4794, 0.9397], ["O", 0.9199, 0.1119, 0.7549], ["Zr", 0.105, 0.6013, 0.9245], ["Al", 0.3666, 0.8236, 0.5102], ["Al", 0.269, 0.5053, 0.5767], ["O", 0.7392, 0.2874, 0.9081], ["Zr", 0.8977, 0.1479, 0.6333], ["O", 0.5007, 0.2189, 0.8961], ["O", 0.2886, 0.2845, 0.5029], ["O", 0.9928, 0.9902, 0.508], ["Zr", 0.4252, 0.5964, 0.6712], ["Al", 0.9002, 0.5904, 0.8459], ["O", 0.6957, 0.9596, 0.9451], ["Zr", 0.6361, 0.3429, 0.767], ["Al", 0.1936, 0.7775, 0.8197], ["Zr", 0.0115, 0.7112, 0.7554], ["O", 0.4944, 0.534, 0.4842], ["O", 0.6634, 0.5088, 0.5564], ["Zr", 0.3259, 0.5856, 0.7782], ["O", 0.6569, 0.9207, 0.6014], ["O", 0.7291, 0.3016, 0.5033], ["O", 0.9716, 0.2939, 0.6233], ["O", 0.4431, 0.7336, 0.5449], ["Zr", 0.4004, 0.1998, 0.7654], ["O", 0.1681, 0.6341, 0.561], ["O", 0.46, 0.7623, 0.8623], ["O", 0.9802, 0.5481, 0.7268], ["O", 0.0801, 0.0977, 0.8844], ["Al", 0.0187, 0.3658, 0.5799], ["Al", 0.6583, 0.6489, 0.9212], ["O", 0.2397, 0.229, 0.7581], ["Al", 0.3667, 0.1622, 0.9032], ["O", 0.2754, 0.8717, 0.5479], ["Al", 0.8983, 0.4576, 0.7628], ["Al", 0.2009, 0.6139, 0.5096], ["O", 0.1093, 0.7369, 0.965], ["O", 0.9406, 0.5617, 0.6449]]}, "structure_after_r2scan": {"lattice_angstrom": [[11.771, 0.0, 0.0], [0.0, 11.771, 0.0], [0.0, 0.0, 32.986]], "sites_fractional": [["Al", 0.0368, 0.0295, 0.4633], ["In", 0.2628, 0.2418, 0.4386], ["Al", 0.0058, 0.4929, 0.4454], ["In", 0.2122, 0.7154, 0.4306], ["Al", 0.5096, 0.0043, 0.4544], ["In", 0.7871, 0.2819, 0.4435], ["Al", 0.4769, 0.4878, 0.4349], ["In", 0.7466, 0.7146, 0.4457], ["As", 0.1142, 0.3663, 0.4004], ["As", 0.399, 0.1112, 0.4003], ["As", 0.1003, 0.8864, 0.4054], ["As", 0.3841, 0.63, 0.3935], ["As", 0.6235, 0.3748, 0.4003], ["As", 0.9002, 0.1212, 0.4088], ["As", 0.6199, 0.8678, 0.4079], ["As", 0.9007, 0.627, 0.4001], ["Al", 0.9986, 0.2457, 0.3573], ["In", 0.2494, 0.9977, 0.3581], ["Al", 0.002, 0.758, 0.356], ["In", 0.2452, 0.4927, 0.3551], ["Al", 0.5028, 0.2484, 0.3571], ["In", 0.7539, 0.9998, 0.3613], ["Al", 0.5062, 0.7572, 0.3558], ["In", 0.7544, 0.5046, 0.3562], ["As", 0.1142, 0.125, 0.3122], ["As", 0.3858, 0.375, 0.3122], ["As", 0.1142, 0.625, 0.3122], ["As", 0.3858, 0.875, 0.3122], ["As", 0.6142, 0.125, 0.3122], ["As", 0.8858, 0.375, 0.3122], ["As", 0.6142, 0.625, 0.3122], ["As", 0.8858, 0.875, 0.3122], ["Al", 0.0, 0.0, 0.2676], ["In", 0.25, 0.25, 0.2676], ["Al", 0.0, 0.5, 0.2676], ["In", 0.25, 0.75, 0.2676], ["Al", 0.5, 0.0, 0.2676], ["In", 0.75, 0.25, 0.2676], ["Al", 0.5, 0.5, 0.2676], ["In", 0.75, 0.75, 0.2676], ["As", 0.1142, 0.375, 0.223], ["As", 0.3858, 0.125, 0.223], ["As", 0.1142, 0.875, 0.223], ["As", 0.3858, 0.625, 0.223], ["As", 0.6142, 0.375, 0.223], ["As", 0.8858, 0.125, 0.223], ["As", 0.6142, 0.875, 0.223], ["As", 0.8858, 0.625, 0.223], ["Al", 0.0, 0.25, 0.1784], ["In", 0.25, 0.0, 0.1784], ["Al", 0.0, 0.75, 0.1784], ["In", 0.25, 0.5, 0.1784], ["Al", 0.5, 0.25, 0.1784], ["In", 0.75, 0.0, 0.1784], ["Al", 0.5, 0.75, 0.1784], ["In", 0.75, 0.5, 0.1784], ["As", 0.1142, 0.125, 0.1338], ["As", 0.3858, 0.375, 0.1338], ["As", 0.1142, 0.625, 0.1338], ["As", 0.3858, 0.875, 0.1338], ["As", 0.6142, 0.125, 0.1338], ["As", 0.8858, 0.375, 0.1338], ["As", 0.6142, 0.625, 0.1338], ["As", 0.8858, 0.875, 0.1338], ["Al", 0.9954, 0.0012, 0.0894], ["In", 0.2467, 0.2521, 0.0905], ["Al", 0.9997, 0.5047, 0.0886], ["In", 0.2482, 0.7517, 0.0864], ["Al", 0.4917, 0.0036, 0.0899], ["In", 0.7447, 0.2555, 0.0879], ["Al", 0.5077, 0.4931, 0.0888], ["In", 0.7495, 0.7505, 0.0879], ["As", 0.1061, 0.3693, 0.0444], ["As", 0.378, 0.128, 0.0461], ["As", 0.1154, 0.8916, 0.0443], ["As", 0.3856, 0.6096, 0.0435], ["As", 0.6002, 0.3639, 0.041], ["As", 0.8744, 0.1177, 0.0438], ["As", 0.5922, 0.8672, 0.0458], ["As", 0.8944, 0.6353, 0.0426], ["Al", 0.9866, 0.2455, 0.9993], ["In", 0.2279, 0.0349, 0.9937], ["Al", 0.9922, 0.7847, 0.9982], ["In", 0.2772, 0.4499, 0.0033], ["Al", 0.4539, 0.206, 0.9812], ["In", 0.6991, 0.0237, 0.0068], ["Al", 0.4669, 0.7541, 0.9984], ["In", 0.7601, 0.4853, 0.0101], ["O", 0.4558, 0.3323, 0.7648], ["O", 0.5913, 0.1428, 0.9722], ["O", 0.9722, 0.0145, 0.6659], ["O", 0.886, 0.8315, 0.5679], ["O", 0.7988, 0.3058, 0.7874], ["O", 0.4227, 0.1089, 0.7152], ["Al", 0.7369, 0.7953, 0.7368], ["Zr", 0.6348, 0.1134, 0.9115], ["Al", 0.918, 0.2097, 0.786], ["Al", 0.9132, 0.8158, 0.8457], ["O", 0.4465, 0.1525, 0.6193], ["O", 0.7336, 0.4563, 0.7445], ["O", 0.2571, 0.1058, 0.5554], ["Al", 0.9612, 0.9544, 0.5596], ["Al", 0.3485, 0.6349, 0.8775], ["O", 0.1477, 0.5613, 0.6671], ["Al", 0.5845, 0.8537, 0.9233], ["O", 0.6587, 0.8527, 0.696], ["O", 0.2204, 0.4385, 0.7699], ["Al", 0.6779, 0.5868, 0.7287], ["Al", 0.224, 0.9726, 0.5762], ["Zr", 0.0813, 0.6315, 0.6188], ["Zr", 0.5541, 0.9825, 0.7212], ["O", 0.6077, 0.3636, 0.8283], ["Zr", 0.2684, 0.8144, 0.7332], ["O", 0.1069, 0.5783, 0.4702], ["O", 0.0288, 0.7723, 0.8142], ["Al", 0.9237, 0.0505, 0.8677], ["O", 0.8754, 0.8288, 0.7542], ["O", 0.9053, 0.1816, 0.8387], ["O", 0.7246, 0.1455, 0.6437], ["O", 0.5235, 0.9856, 0.6607], ["O", 0.1866, 0.9317, 0.9405], ["Al", 0.5183, 0.4733, 0.8491], ["O", 0.3017, 0.0398, 0.8731], ["Al", 0.8456, 0.6685, 0.6551], ["Zr", 0.8684, 0.4044, 0.9289], ["O", 0.9674, 0.5235, 0.9539], ["O", 0.1068, 0.3577, 0.6962], ["O", 0.5647, 0.5607, 0.6968], ["O", 0.1727, 0.6805, 0.7701], ["O", 0.9977, 0.3149, 0.9085], ["Al", 0.1011, 0.2123, 0.9153], ["O", 0.3268, 0.942, 0.6148], ["Zr", 0.793, 0.4499, 0.5217], ["O", 0.7297, 0.7228, 0.6262], ["Zr", 0.6052, 0.073, 0.6126], ["O", 0.2104, 0.8501, 0.8628], ["O", 0.1425, 0.1302, 0.4723], ["O", 0.6961, 0.9546, 0.7653], ["O", 0.2558, 0.6299, 0.8358], ["O", 0.4324, 0.9108, 0.4828], ["Al", 0.028, 0.4839, 0.6833], ["Al", 0.173, 0.9707, 0.89], ["Zr", 0.3448, 0.7603, 0.5992], ["O", 0.5865, 0.1171, 0.4727], ["O", 0.2403, 0.1827, 0.6533], ["O", 0.577, 0.8845, 0.8251], ["O", 0.2489, 0.2557, 0.9018], ["O", 0.8083, 0.7061, 0.8403], ["Al", 0.6089, 0.0362, 0.8072], ["Al", 0.8506, 0.9689, 0.7735], ["O", 0.3716, 0.388, 0.4457], ["O", 0.2922, 0.4892, 0.5254], ["O", 0.6016, 0.1531, 0.7648], ["O", 0.2782, 0.7119, 0.4881], ["O", 0.1905, 0.763, 0.6298], ["O", 0.916, 0.5545, 0.7963], ["O", 0.9987, 0.3262, 0.768], ["O", 0.6737, 0.757, 0.5369], ["O", 0.8694, 0.3316, 0.9845], ["Zr", 0.3992, 0.9125, 0.8454], ["Zr", 0.0769, 0.8881, 0.6597], ["O", 0.2899, 0.8477, 0.7932], ["O", 0.3285, 0.3525, 0.5924], ["Al", 0.7476, 0.8064, 0.5787], ["O", 0.0864, 0.7974, 0.7161], ["O", 0.09, 0.1758, 0.9682], ["O", 0.6699, 0.1209, 0.8462], ["O", 0.0698, 0.2657, 0.5443], ["Zr", 0.5856, 0.6186, 0.5287], ["O", 0.7292, 0.5327, 0.9472], ["O", 0.2325, 0.9409, 0.6901], ["Zr", 0.2304, 0.3474, 0.6502], ["O", 0.45, 0.0482, 0.8059], ["O", 0.3475, 0.8253, 0.9831], ["Al", 0.2338, 0.7928, 0.9521], ["Al", 0.3224, 0.3819, 0.9193], ["O", 0.7879, 0.6707, 0.7055], ["Al", 0.14, 0.3285, 0.7487], ["O", 0.3567, 0.4221, 0.6778], ["Zr", 0.3463, 0.0542, 0.6613], ["O", 0.0068, 0.6093, 0.8762], ["O", 0.9367, 0.8802, 0.8925], ["O", 0.9685, 0.7546, 0.6454], ["O", 0.5692, 0.1383, 0.557], ["Al", 0.6031, 0.2125, 0.5119], ["O", 0.8269, 0.0624, 0.9086], ["O", 0.7211, 0.5843, 0.4867], ["O", 0.4931, 0.3133, 0.5239], ["O", 0.6736, 0.7648, 0.8948], ["O", 0.8273, 0.445, 0.8658], ["O", 0.8776, 0.0666, 0.5798], ["O", 0.3447, 0.6541, 0.7232], ["O", 0.3429, 0.5818, 0.6125], ["O", 0.8799, 0.9548, 0.8257], ["Al", 0.6115, 0.8156, 0.646], ["Zr", 0.7616, 0.2833, 0.8516], ["O", 0.9206, 0.4526, 0.5583], ["O", 0.8898, 0.8679, 0.9762], ["O", 0.3549, 0.1122, 0.956], ["O", 0.2669, 0.6793, 0.9187], ["Zr", 0.3971, 0.217, 0.5648], ["O", 0.4335, 0.8799, 0.7313], ["O", 0.3929, 0.3428, 0.9658], ["O", 0.3951, 0.4786, 0.8836], ["O", 0.4706, 0.5557, 0.8078], ["Al", 0.387, 0.3976, 0.4991], ["O", 0.6606, 0.6949, 0.7685], ["Al", 0.1713, 0.1904, 0.5208], ["O", 0.8936, 0.4189, 0.4676], ["Zr", 0.6204, 0.7211, 0.8339], ["O", 0.5082, 0.9595, 0.8977], ["Al", 0.8419, 0.925, 0.9315], ["O", 0.5508, 0.7252, 0.9537], ["O", 0.0856, 0.9552, 0.5939], ["O", 0.6052, 0.5725, 0.8741], ["O", 0.4761, 0.7447, 0.6417], ["O", 0.1327, 0.4377, 0.6029], ["O", 0.2134, 0.4644, 0.9409], ["O", 0.9064, 0.0927, 0.7565], ["Zr", 0.0949, 0.5881, 0.926], ["Al", 0.3671, 0.8111, 0.5119], ["Al", 0.2646, 0.49, 0.5781], ["O", 0.7294, 0.2706, 0.9094], ["Zr", 0.8942, 0.1331, 0.632], ["O", 0.4917, 0.2029, 0.8982], ["O", 0.2939, 0.2688, 0.5063], ["O", 0.001, 0.9762, 0.5091], ["Zr", 0.4156, 0.5796, 0.673], ["Al", 0.888, 0.5738, 0.8471], ["O", 0.6886, 0.9448, 0.9453], ["Zr", 0.623, 0.3242, 0.768], ["Al", 0.1814, 0.7598, 0.8209], ["Zr", 0.001, 0.6937, 0.7565], ["O", 0.4916, 0.5232, 0.4862], ["O", 0.6636, 0.5003, 0.5581], ["Zr", 0.3121, 0.5659, 0.7794], ["O", 0.6506, 0.9068, 0.6035], ["O", 0.7286, 0.2921, 0.5052], ["O", 0.9687, 0.2809, 0.6237], ["O", 0.4407, 0.7198, 0.5473], ["Zr", 0.3857, 0.1793, 0.7676], ["O", 0.1678, 0.6222, 0.5629], ["O", 0.4472, 0.7434, 0.8625], ["O", 0.969, 0.5301, 0.7281], ["O", 0.07, 0.0814, 0.8857], ["Al", 0.015, 0.3541, 0.5803], ["Al", 0.6463, 0.6324, 0.9219], ["O", 0.2253, 0.2097, 0.7603], ["Al", 0.358, 0.1445, 0.9045], ["O", 0.2729, 0.8567, 0.5492], ["Al", 0.8863, 0.4404, 0.7637], ["Al", 0.2002, 0.6027, 0.5111], ["O", 0.1003, 0.7244, 0.9665], ["O", 0.9319, 0.5441, 0.6462]]}, "definitions": "The barrier for holes is the channel's valence edge less the insulator's, and that for electrons is the insulator's conduction edge less the channel's. By our own rule, the glass's valence edge passes over one filled level for every 20 anions, which in oxides usually puts it 0.2 to 0.7 eV under the highest, and with nitrogen can put it further. Its conduction edge passes over up to as many empty levels that are spread over fewer than ten atoms.", "run_times": ["r²SCAN and HSE06 on the channel's crystal in our DFT code (8 atoms): 322 s on 16 vCPUs (Intel Xeon).", "melt, quench and vibrations of the glass with PET-MAD, 6 runs (108 atoms): 985 to 3,198 s each on 4 vCPUs (AMD EPYC, Intel Xeon).", "r²SCAN relaxation of the glass in our DFT code, 6 runs (108 atoms): 69 to 282 s each on 16 vCPUs (AMD EPYC, Intel Xeon).", "levels of the glass in our DFT code, once with HSE06 and twice with dielectric-dependent PBE0, 6 runs (108 atoms): 236 to 320 s each on 16 vCPUs (AMD EPYC).", "melt and quench of the insulator on the channel with PET-MAD, 10 runs (254 atoms): 1,048 to 1,678 s each on 16 vCPUs (AMD EPYC).", "r²SCAN relaxation of the stack in our DFT code, 10 runs (254 atoms): 205 to 710 s each on 16 vCPUs (AMD EPYC, Intel Xeon)."]}